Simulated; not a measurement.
{"subject": "A step of wet etching: the Si–Ge bond of SiH₂(GeH₃)–GeH₃, attacked in water by H₃PO₄, with 3 further water molecules", "context": "The cluster is a free molecule that stands for one site of SiGe, with no lattice to hold it. The etchant is met in hot phosphoric acid. Clusters and etchants are crossed systematically, so this needn't be a workable etch, and one step's rate isn't a film's etch rate.", "cluster_smiles": "[GeH3][SiH2:1][GeH3:2]", "etchant_smiles": "[OH:3]P(O)(O)=O", "numbered_atoms": "1 is the centre, 2 leaves it, and 3 or an atom like it attacks. Protons on N, O, S and halogens are free to move, so the names are of the starting forms.", "total_charge": 0, "method": {"search": "A learned potential (OrbMol-v2), with a correction for the solvent that we fitted to DFT, searched at random for the complexes, intermediates and saddles, with protons passing directly or by way of the other molecules. It kept only paths on which the named etchant breaks the named bond, though a water may bind the centre too, and which leave the cluster's other bonds whole. So an attack by another of the molecules, on another bond or on a capping group may be faster. Most of that search ran on a quicker network that we taught to copy the potential, which then refined the lowest. All structures are closed shells, so no path by way of radicals, or of the solid's own electrons and holes, was searched.", "structures_and_vibrations": "B3LYP-D4 in PySCF, in a C-PCM continuum of water with SMD's radii (but at least 2 Å for metals), then converged the lowest candidates, followed each saddle downhill to both its ends by relaxations in short steps, and gave the vibrations, by differences of its forces. Its basis is def2-SVP on H to F, and def2-TZVP on heavier atoms without the main groups' f functions, with diffuse functions on N, chalcogens and halogens. Every structure, vibration and energy here is from DFT or beyond. ", "energies": "Final energies are single points by PySCF, in the def2-TZVPD basis with density fitting, in SMD's continuum of water at 25 °C, with SMD18's radii for Br and I and at least 2 Å for each metal. Elements past Kr have def2's scalar-relativistic core potentials, and there is no other relativity, no spin–orbit coupling and no counterpoise correction. The second continuum is C-PCM, with 1.2 times the van der Waals radii (1.32 Å for H, and at least 2.4 Å for metals) and no surface tensions. The values in a vacuum are on the same structures. There most ions with two or more negative charges don't bind their last electrons, which only the basis holds in. CCSD(T) is a composite estimate of its basis limit in a vacuum, with ωB97M-V's solvation energy added: Hartree–Fock in quadruple zeta, MP2's correlation extrapolated from triple and quadruple zeta (both by PySCF), and Psi4's DLPNO-CCSD(T) less its local MP2 in triple zeta, with its normal cut-offs, but for a tight one on pairs and looser ones on triples. The bases are jun-cc-pV(n+d)Z for H, B to F and Al to Cl, cc-pwCVnZ for the d block, and aug-cc-pwCVnZ less its highest diffuse shell for the heavier p block, with core potentials from Cu on. The d block's outer cores and the heavier p block's d shells are correlated, and other cores are frozen. On 14 small reactions of ours, the local approximation was 0.014 eV (0.6% of their mean size) from canonical CCSD(T) on average, and at most 0.04 eV (3%), and bound every complex a little too weakly.", "charges_and_bond_orders": "Charges, Wiberg's bond orders (both in intrinsic atomic orbitals) and frontier levels are ωB97M-V's in SMD. Atoms are numbered by their lines in that point's own structure, and angles are in degrees.", "free_energies": "A free energy adds to each method's energy the zero-point and thermal terms of a rigid rotor and harmonic oscillator, with Grimme's free-rotor entropy for soft modes, at 1 mol/L. Each state is the lowest arrangement that was found for it, with no symmetry number or entropy of conformers, so values are for one bond. Changes of conformer and of hydrogen bonds, the moves of protons away from an intermediate's centre or within the reactants' and products' complexes, and a metal's uptake of water are all taken to be fast.", "barriers_and_rates": "The barrier is the largest rise in free energy along the path, from the separate reactants, their complex, or any intermediate that is reached before that rise's top. B3LYP-D4, with estimated thermal terms, judges which minima off the path are so reached. But where such a minimum seemed deep enough to raise the barrier, and its way in lay within about 30 kJ/mol of that top, ωB97M-V at 25 °C settles it for all methods. Every method's barrier is along the path that is lowest by ωB97M-V, which needn't be its own lowest. Rates are Eyring's, with no tunnelling or recrossing. The continuum is that of pure water at 25 °C at every temperature, which is a rough stand-in for a hot or concentrated bath, and its own entropy is counted in the energy. Bringing molecules together costs a gas's entropy here, so a barrier from the separate reactants probably grows too fast with temperature, by roughly 15 kJ/mol in 100 K, and these rates give no reliable activation energy."}, "known_errors": "These calculations missed their check against measurements, in every method. On 31 measured rates of molecules in water, ωB97M-V's barriers are 13 kJ/mol (17%) off on average, which is over a hundredfold in rate. It orders 49 of 53 clearly different pairs of molecules' rates rightly, but its differences are about as far off as the measured ones are large. Against 19 etch rates of Si, Ge and their compounds, each taken as one site's barrier, it's 27 kJ/mol (30%) off, and orders only 16 of 21 clear pairs rightly, so it doesn't predict selectivities. Its 22 activation energies are 30 kJ/mol (51%) too low on average. No molecule tested an oxidation, fluoride's attack on Si, or any bond of Si or Ge but Si–O, and nothing tested HfO₂, ZrO₂, a low-k film or any III–V compound but AlN. For bonds of Ge, ωB97M-V rightly makes SiGe slower than Si in TMAH, but with a barrier 40 kJ/mol (46%) too high. That of Ge in H₂O₂ is 57 (83%) too high, which wrongly makes it slower than Si there, though it really etches far faster. In our own tests, three new searches in place of the one, with an earlier and less thorough way of following them up, moved 102 barriers by 4 kJ/mol (6%) on average, 13 of them by over 10, and by at most 26. Converging and vibrating the structures again in a triple-zeta basis on every atom moved 21 smaller cases' barriers by 1.2 kJ/mol (1.4%) on average, and by at most 4. The forces leave out the grid's response. Adding it, on a finer grid, moved 34 structures' free energies by 0.3 kJ/mol on average (0.4% of a typical barrier), and by at most 3.", "separate_reactants": {"about": "The zero of every level is the cluster alone at 1 mol/L, and the etchant together with its waters at 1 mol/L, each in the continuum.", "cluster": {"centre": "Si2", "centre's_charge": 0.28, "centre's_neighbours": [{"atoms": "Si2–Ge3", "group": "GeH₃, which leaves", "length_ang": 2.39, "bond_order": 1.0, "charge": 0.23}, {"atoms": "Si2–Ge1", "group": "GeH₃", "length_ang": 2.391, "bond_order": 1.0, "charge": 0.23, "angle_from_the_leaving_atom": 111}, {"atoms": "Si2–H7", "group": "H", "length_ang": 1.488, "bond_order": 0.96, "charge": -0.12, "angle_from_the_leaving_atom": 110}, {"atoms": "Si2–H8", "group": "H", "length_ang": 1.488, "bond_order": 0.96, "charge": -0.12, "angle_from_the_leaving_atom": 109}], "highest_filled_eV": -9.557, "lowest_empty_eV": 1.316}, "etchant_with_its_waters": {"molecules": "H₃PO₄ + 3 H₂O", "highest_filled_eV": -11.023, "imaginary_modes_counted_as_real_per_cm": ["14i"]}}, "mechanism": "direct: no adduct of the new group was found to lie on the path", "lowest_path_found": [{"point": "the reactants' complex", "molecules": "H₃PO₄ + Ge₂SiH₈ + 3 H₂O", "free_energy_at_25_C_kJ_per_mol": {"ωB97M-V": 30.4, "PBE0-D3(BJ)": 27.7, "r²SCAN-D4": 30.1, "LC-ωPBE-D3(BJ)": 29.5, "ωB97M-V in C-PCM": 38.9}, "energy_without_thermal_terms_by_ωB97M-V_kJ_per_mol": -25.7, "centre": "Si2", "centre's_charge": 0.28, "centre's_neighbours": [{"atoms": "Si2–Ge3", "group": "GeH₃, which leaves", "length_ang": 2.39, "bond_order": 1.0, "charge": 0.23}, {"atoms": "Si2–Ge1", "group": "GeH₃", "length_ang": 2.39, "bond_order": 1.0, "charge": 0.24, "angle_from_the_leaving_atom": 110}, {"atoms": "Si2–H15", "group": "H", "length_ang": 1.485, "bond_order": 0.96, "charge": -0.12, "angle_from_the_leaving_atom": 111}, {"atoms": "Si2–H16", "group": "H", "length_ang": 1.489, "bond_order": 0.96, "charge": -0.11, "angle_from_the_leaving_atom": 109}]}, {"point": "saddle 1", "what": "Between the two ends of its descents, Si2–O8 forms and Si2–Ge3 breaks.", "unstable_mode_per_cm": "116i", "that_mode_mostly_changes": ["Si2–Ge3"], "free_energy_at_25_C_kJ_per_mol": {"ωB97M-V": 114.2, "PBE0-D3(BJ)": 118.6, "r²SCAN-D4": 115.8, "LC-ωPBE-D3(BJ)": 130.1, "ωB97M-V in C-PCM": 119.5}, "energy_without_thermal_terms_by_ωB97M-V_kJ_per_mol": 57.9, "centre": "Si2", "centre's_charge": 0.82, "centre's_neighbours": [{"atoms": "Si2–Ge3", "group": "GeH₃, which leaves", "length_ang": 3.617, "bond_order": 0.06, "charge": -0.39}, {"atoms": "Si2–Ge1", "group": "GeH₃", "length_ang": 2.388, "bond_order": 0.98, "charge": 0.2, "angle_from_the_leaving_atom": 74}, {"atoms": "Si2–O8", "group": "O(P)", "length_ang": 1.718, "bond_order": 0.62, "charge": -0.96, "hydrogen_bonds_accepted": 0, "angle_from_the_leaving_atom": 171}, {"atoms": "Si2–H15", "group": "H", "length_ang": 1.476, "bond_order": 0.94, "charge": -0.13, "angle_from_the_leaving_atom": 84}, {"atoms": "Si2–H16", "group": "H", "length_ang": 1.475, "bond_order": 0.93, "charge": -0.15, "angle_from_the_leaving_atom": 67}]}, {"point": "intermediate 1", "what": "an intermediate with the bond broken and a new group on the centre", "molecules": "GeSiH₇PO₄ + GeH₃⁻ + H₃O⁺ + 2 H₂O", "free_energy_at_25_C_kJ_per_mol": {"ωB97M-V": 106.3, "PBE0-D3(BJ)": 104.2, "r²SCAN-D4": 99.4, "LC-ωPBE-D3(BJ)": 122.7, "ωB97M-V in C-PCM": 111.9}, "energy_without_thermal_terms_by_ωB97M-V_kJ_per_mol": 50.7, "centre": "Si2", "centre's_charge": 0.87, "centre's_neighbours": [{"atoms": "Si2–Ge3", "group": "GeH₃, which leaves", "length_ang": 6.355, "bond_order": 0, "charge": -0.28}, {"atoms": "Si2–Ge1", "group": "GeH₃", "length_ang": 2.389, "bond_order": 0.98, "charge": 0.2, "angle_from_the_leaving_atom": 77}, {"atoms": "Si2–O8", "group": "O(P)", "length_ang": 1.695, "bond_order": 0.65, "charge": -0.96, "hydrogen_bonds_accepted": 0, "angle_from_the_leaving_atom": 52}, {"atoms": "Si2–H15", "group": "H", "length_ang": 1.479, "bond_order": 0.94, "charge": -0.14, "angle_from_the_leaving_atom": 156}, {"atoms": "Si2–H16", "group": "H", "length_ang": 1.481, "bond_order": 0.93, "charge": -0.15, "angle_from_the_leaving_atom": 84}]}, {"point": "saddle 2", "what": "Between the two ends of its descents, H22 moves from O7 to Ge3.", "unstable_mode_per_cm": "684i", "that_mode_mostly_changes": ["Ge3–H22", "O7–H22"], "free_energy_at_25_C_kJ_per_mol": {"ωB97M-V": 103.2, "PBE0-D3(BJ)": 99.0, "r²SCAN-D4": 91.8, "LC-ωPBE-D3(BJ)": 115.9, "ωB97M-V in C-PCM": 109.5}, "energy_without_thermal_terms_by_ωB97M-V_kJ_per_mol": 54.6, "note": "By ωB97M-V, with the thermal terms, it lies under a neighbouring minimum, and so is no barrier from that side.", "centre": "Si2", "centre's_charge": 0.87, "centre's_neighbours": [{"atoms": "Si2–Ge3", "group": "GeH₃, which leaves", "length_ang": 6.255, "bond_order": 0, "charge": -0.17}, {"atoms": "Si2–Ge1", "group": "GeH₃", "length_ang": 2.389, "bond_order": 0.97, "charge": 0.2, "angle_from_the_leaving_atom": 77}, {"atoms": "Si2–O8", "group": "O(P)", "length_ang": 1.692, "bond_order": 0.65, "charge": -0.96, "hydrogen_bonds_accepted": 0, "angle_from_the_leaving_atom": 54}, {"atoms": "Si2–H15", "group": "H", "length_ang": 1.479, "bond_order": 0.94, "charge": -0.14, "angle_from_the_leaving_atom": 158}, {"atoms": "Si2–H16", "group": "H", "length_ang": 1.482, "bond_order": 0.93, "charge": -0.15, "angle_from_the_leaving_atom": 83}], "other_changing_bonds": [{"atoms": "Ge3–H22", "length_ang": 1.95, "bond_order": 0.42}, {"atoms": "O7–H22", "length_ang": 1.152, "bond_order": 0.48}]}, {"point": "the products' complex", "molecules": "GeSiH₇PO₄ + GeH₄ + 3 H₂O", "free_energy_at_25_C_kJ_per_mol": {"ωB97M-V": -32.1, "PBE0-D3(BJ)": -19.1, "r²SCAN-D4": -25.6, "LC-ωPBE-D3(BJ)": -30.1, "ωB97M-V in C-PCM": -24.7}, "energy_without_thermal_terms_by_ωB97M-V_kJ_per_mol": -79.4, "centre": "Si2", "centre's_charge": 0.85, "centre's_neighbours": [{"atoms": "Si2–Ge3", "group": "GeH₄, which leaves", "length_ang": 4.173, "bond_order": 0, "charge": 0.39}, {"atoms": "Si2–Ge1", "group": "GeH₃", "length_ang": 2.389, "bond_order": 0.97, "charge": 0.21}, {"atoms": "Si2–O8", "group": "O(P)", "length_ang": 1.682, "bond_order": 0.67, "charge": -0.97, "hydrogen_bonds_accepted": 0}, {"atoms": "Si2–H15", "group": "H", "length_ang": 1.482, "bond_order": 0.92, "charge": -0.15}, {"atoms": "Si2–H16", "group": "H", "length_ang": 1.479, "bond_order": 0.93, "charge": -0.14}], "imaginary_modes_counted_as_real_per_cm": ["28i"]}], "barrier": {"at_25_C_kJ_per_mol": {"ωB97M-V": 114.2, "PBE0-D3(BJ)": 118.6, "r²SCAN-D4": 115.8, "LC-ωPBE-D3(BJ)": 130.1, "ωB97M-V in C-PCM": 119.5}, "range_over_the_methods_kJ_per_mol": 15.9, "that_range_as_percent_of_ωB97M-V's_barrier": 14, "by_ωB97M-V_it_runs": "from the separate reactants to saddle 1", "its_parts_by_ωB97M-V_kJ_per_mol": {"energy_in_a_vacuum": 71.5, "the_continuum": -13.6, "zero_point_energy": 1.6, "thermal_enthalpy": -0.9, "minus_T_times_entropy": 55.7}, "the_same_rise_by_the_structures'_B3LYP-D4_kJ_per_mol": 124.6}, "rates": [{"celsius": 25, "barrier_by_ωB97M-V_kJ_per_mol": 114.2, "log10_of_the_rate_per_second_with_1_mol_per_L_of_etchant": {"ωB97M-V": -7.2, "PBE0-D3(BJ)": -8.0, "r²SCAN-D4": -7.5, "LC-ωPBE-D3(BJ)": -10.0, "ωB97M-V in C-PCM": -8.1}, "log10_of_the_dilute_rate_constant_from_the_separate_reactants_by_ωB97M-V_L_per_mol_s": -7.2}, {"celsius": 80, "barrier_by_ωB97M-V_kJ_per_mol": 124.8, "log10_of_the_rate_per_second_with_1_mol_per_L_of_etchant": {"ωB97M-V": -5.6, "PBE0-D3(BJ)": -6.2, "r²SCAN-D4": -5.8, "LC-ωPBE-D3(BJ)": -7.9, "ωB97M-V in C-PCM": -6.4}}, {"celsius": 160, "barrier_by_ωB97M-V_kJ_per_mol": 140.3, "log10_of_the_rate_per_second_with_1_mol_per_L_of_etchant": {"ωB97M-V": -4.0, "PBE0-D3(BJ)": -4.5, "r²SCAN-D4": -4.2, "LC-ωPBE-D3(BJ)": -5.9, "ωB97M-V in C-PCM": -4.6}}], "another_path": {"mechanism": "direct: no adduct of the new group was found to lie on the path", "points": ["the reactants' complex", {"point": "saddle 3", "what": "Between the two ends of its descents, Si2–O8 forms, Si2–Ge3 breaks, H24 moves from O9 to Ge3, H27 moves from O11 to O9 and H28 moves from O6 to O11.", "unstable_mode_per_cm": "46i", "that_mode_mostly_changes": ["Ge3–H24", "Si2–Ge3", "O11–H27"], "free_energy_at_25_C_kJ_per_mol": {"ωB97M-V": 116.4, "PBE0-D3(BJ)": 118.8, "r²SCAN-D4": 114.1, "LC-ωPBE-D3(BJ)": 127.6, "ωB97M-V in C-PCM": 122.4}, "energy_without_thermal_terms_by_ωB97M-V_kJ_per_mol": 69.5, "centre": "Si2", "centre's_charge": 0.82, "centre's_neighbours": [{"atoms": "Si2–Ge3", "group": "GeH₃, which leaves", "length_ang": 3.475, "bond_order": 0.08, "charge": -0.29}, {"atoms": "Si2–Ge1", "group": "GeH₃", "length_ang": 2.392, "bond_order": 0.97, "charge": 0.21, "angle_from_the_leaving_atom": 80}, {"atoms": "Si2–O8", "group": "O(P)", "length_ang": 1.714, "bond_order": 0.62, "charge": -0.96, "hydrogen_bonds_accepted": 0, "angle_from_the_leaving_atom": 173}, {"atoms": "Si2–H15", "group": "H", "length_ang": 1.475, "bond_order": 0.92, "charge": -0.15, "angle_from_the_leaving_atom": 72}, {"atoms": "Si2–H16", "group": "H", "length_ang": 1.477, "bond_order": 0.94, "charge": -0.13, "angle_from_the_leaving_atom": 72}], "other_changing_bonds": [{"atoms": "Ge3–H24", "length_ang": 2.108, "bond_order": 0.28}, {"atoms": "O9–H24", "length_ang": 1.078, "bond_order": 0.58}, {"atoms": "O9–H27", "length_ang": 1.05, "bond_order": 0.61}, {"atoms": "O11–H27", "length_ang": 1.479, "bond_order": 0.22}], "other_imaginary_modes_counted_as_real_per_cm": ["16i"]}, "the products' complex"], "barrier_at_25_C_kJ_per_mol": {"ωB97M-V": 116.4, "PBE0-D3(BJ)": 118.8, "r²SCAN-D4": 114.1, "LC-ωPBE-D3(BJ)": 127.6, "ωB97M-V in C-PCM": 122.4}}, "net_reaction": {"about": "That bond's reaction with the neutral reagent, between separate molecules in the continuum with no explicit water, each at 1 mol/L but for water, which is pure. Against eight measured equilibria, ωB97M-V's net reactions are 28 kJ/mol (109%) too favourable for the four in which HF replaces a borate's OH, and 6 (47%) off on average for the rest.", "smiles": "O=P(O)(O)O + [GeH3][SiH2][GeH3] >> O=P(O)(O)O[SiH2][GeH3] + [GeH4]", "free_energy_at_25_C_kJ_per_mol": {"ωB97M-V": -55.8, "PBE0-D3(BJ)": -39.0, "r²SCAN-D4": -48.4, "LC-ωPBE-D3(BJ)": -50.1, "CCSD(T)": -52.4, "ωB97M-V in C-PCM": -57.3}, "energy_without_thermal_terms_by_ωB97M-V_kJ_per_mol": -58.0}, "starts_in_the_search": 8991, "series": ["Si–GeH₃, with H or GeH₃ on the centre, in which what changes is the number of GeH₃ groups on the centre", "Si(GeH₃)–GeH₃, with H or OH on the centre, in which what changes is the number of OH groups on the centre", "Si(GeH₃)–GeH₃, with H or F on the centre, in which what changes is the number of F groups on the centre", "MH₂ with two M′H₃ groups, one of which leaves, in which what changes is the elements M and M′", "SiH₂(GeH₃)–GeH₃ with each etchant"], "structures_ang": {"the separate cluster": ["Ge -1.961 -0.333 0.190", "Si 0.163 0.576 0.803", "Ge 1.845 -0.081 -0.761", "H -2.370 0.162 -1.212", "H -1.897 -1.874 0.157", "H -3.062 0.081 1.189", "H 0.534 0.108 2.167", "H 0.075 2.062 0.844", "H 1.973 -1.617 -0.805", "H 3.225 0.506 -0.394", "H 1.476 0.410 -2.177"], "the reactants' complex": ["Ge -2.325 2.974 -1.035", "Si -0.137 2.336 -1.755", "Ge 1.472 2.860 -0.068", "O 1.682 -0.748 -0.212", "P 1.996 -1.103 1.291", "O 1.991 -2.679 1.418", "O 0.814 -0.558 2.169", "O 3.304 -0.565 1.716", "O -1.527 -0.393 1.107", "O -0.204 -3.974 0.613", "O -0.579 -1.818 -1.029", "H -3.409 2.569 -2.056", "H -2.404 4.500 -0.823", "H -2.669 2.300 0.312", "H -0.122 0.885 -2.071", "H 0.197 3.075 -3.004", "H 2.875 2.328 -0.423", "H 1.051 2.272 1.291", "H 1.567 4.394 0.086", "H 0.835 -1.134 -0.597", "H 1.153 -3.156 1.148", "H -0.113 -0.476 1.744", "H -1.805 0.519 0.926", "H -1.377 -0.806 0.226", "H -0.892 -4.071 1.292", "H -0.017 -4.876 0.306", "H -0.550 -2.712 -0.613", "H -0.809 -1.940 -1.962"], "saddle 1": ["Ge 1.130 0.334 -2.318", "Si 1.418 -0.641 -0.158", "Ge -0.398 -3.093 -2.100", "O 0.987 1.845 2.794", "P 1.412 1.959 1.295", "O 0.325 2.375 0.364", "O 2.602 2.979 1.427", "O 2.042 0.593 0.862", "O -2.449 -0.622 -1.046", "O -1.232 0.421 3.065", "O -1.962 1.191 0.634", "H -0.310 0.823 -2.542", "H 2.078 1.554 -2.410", "H 1.515 -0.648 -3.439", "H 2.473 -1.673 -0.109", "H 0.191 -1.101 0.519", "H -0.271 -3.337 -3.674", "H -1.012 -4.534 -1.771", "H 1.109 -3.520 -1.781", "H 0.151 1.309 2.959", "H -1.100 1.685 0.420", "H 3.076 3.180 0.600", "H -3.220 -1.142 -0.767", "H -1.760 -1.302 -1.311", "H -1.054 -0.527 3.188", "H -1.821 0.674 3.797", "H -1.807 0.807 1.548", "H -2.113 0.412 -0.049"], "intermediate 1": ["Ge 3.076 -1.467 2.883", "Si 3.068 0.904 2.589", "Ge 0.006 -1.146 -2.588", "O -0.190 -0.238 1.526", "P 0.583 0.966 0.875", "O -0.317 2.078 0.451", "O 1.514 0.418 -0.253", "O 1.567 1.424 1.997", "O -2.455 1.643 -3.062", "O -2.607 1.498 -0.519", "O -2.313 -1.023 0.140", "H 1.966 -1.888 3.864", "H 2.858 -2.178 1.537", "H 4.442 -1.890 3.460", "H 3.221 1.638 3.864", "H 4.099 1.353 1.625", "H 0.588 -2.266 -3.554", "H -0.786 -0.360 -3.737", "H -1.265 -2.008 -2.124", "H -3.309 1.486 -3.498", "H -2.000 -1.499 -0.660", "H 1.037 -0.089 -1.047", "H -2.565 1.562 -1.549", "H -1.875 0.910 -3.360", "H -1.700 1.803 -0.147", "H -2.646 0.518 -0.286", "H -3.001 -1.577 0.544", "H -0.997 -0.571 1.029"], "saddle 2": ["Ge 3.080 -1.469 2.831", "Si 3.058 0.903 2.545", "Ge 0.034 -1.156 -2.528", "O -0.225 -0.228 1.555", "P 0.552 0.970 0.883", "O -0.361 2.092 0.499", "O 1.439 0.425 -0.261", "O 1.539 1.424 2.013", "O -2.404 1.662 -3.063", "O -2.614 1.502 -0.518", "O -2.356 -1.024 0.152", "H 1.995 -1.896 3.836", "H 2.830 -2.180 1.489", "H 4.458 -1.895 3.374", "H 3.261 1.627 3.819", "H 4.060 1.353 1.551", "H 0.750 -2.238 -3.430", "H -0.697 -0.365 -3.698", "H -1.214 -2.046 -2.096", "H -3.247 1.510 -3.520", "H -2.041 -1.522 -0.631", "H 0.922 -0.155 -1.110", "H -2.549 1.568 -1.544", "H -1.819 0.934 -3.356", "H -1.710 1.808 -0.123", "H -2.661 0.522 -0.287", "H -3.056 -1.560 0.559", "H -1.026 -0.565 1.057"], "the products' complex": ["Ge 1.010 3.106 1.622", "Si 1.713 1.061 0.606", "Ge 1.882 -2.719 -1.153", "O -1.425 1.935 -1.027", "P -0.243 1.154 -1.699", "O 0.560 2.030 -2.578", "O -0.815 -0.074 -2.478", "O 0.572 0.516 -0.504", "O -2.309 1.066 1.215", "O -1.340 -1.488 1.459", "O -2.037 -1.907 -1.160", "H 0.674 4.159 0.550", "H -0.228 2.892 2.515", "H 2.155 3.646 2.504", "H 2.999 1.236 -0.109", "H 1.834 -0.039 1.587", "H 2.697 -4.025 -1.199", "H 2.834 -1.522 -1.311", "H 1.156 -2.623 0.199", "H -1.681 -2.764 -1.441", "H -1.942 0.162 1.374", "H -1.304 -0.795 -1.936", "H -1.911 1.626 1.900", "H 0.855 -2.719 -2.296", "H -0.381 -1.600 1.566", "H -1.741 -2.055 2.137", "H -1.793 -1.825 -0.206", "H -1.789 1.564 -0.141"], "saddle 3": ["Ge -0.182 0.225 -1.815", "Si 0.955 -0.514 0.155", "Ge 0.055 -3.584 -1.201", "O 0.853 1.894 3.203", "P 0.675 2.033 1.638", "O -0.767 1.949 1.303", "O 1.394 3.367 1.277", "O 1.514 0.892 0.961", "O -2.531 -2.171 -0.047", "O 2.010 3.692 -1.192", "O -2.664 0.014 1.207", "H -1.698 -0.012 -1.740", "H 0.040 1.748 -1.979", "H 0.376 -0.462 -3.075", "H 0.119 -1.210 1.151", "H 2.199 -1.259 -0.123", "H -0.589 -4.816 -1.965", "H 0.992 -4.411 -0.227", "H 1.147 -3.222 -2.286", "H 1.767 1.951 3.534", "H -2.877 -0.169 2.135", "H 1.645 3.496 0.290", "H -2.836 -2.855 0.578", "H -1.571 -2.500 -0.411", "H 1.478 3.060 -1.707", "H 2.932 3.438 -1.363", "H -2.501 -1.257 0.469", "H -1.933 0.684 1.232"]}, "run_times": ["search by a learned potential (OrbMol-v2) plus a model of solvation (28 atoms): 873 s on 32 vCPUs (AMD EPYC).", "convergence of saddles, with the descents to their ends, by B3LYP-D4 in C-PCM water, in PySCF, 5 runs (28 atoms): 833 to 1,683 s each on 16 vCPUs (AMD EPYC, Intel Xeon).", "relaxation of the lowest candidates by B3LYP-D4 in C-PCM water, in PySCF, 4 runs (28 atoms): 51 to 834 s each on 16 vCPUs (AMD EPYC, Intel Xeon).", "vibrations by B3LYP-D4 in C-PCM water, in PySCF, 6 runs (28 atoms): 625 to 953 s each on 32 vCPUs (AMD EPYC, Intel Xeon).", "search by a learned potential (OrbMol-v2) plus a model of solvation, 3 runs (11 to 17 atoms): 15 to 428 s each on 16 vCPUs (AMD EPYC, Intel Xeon).", "relaxation of the lowest candidates by B3LYP-D4 in C-PCM water, in PySCF, 4 runs (5 to 17 atoms): 30 to 276 s each on 4 vCPUs (AMD EPYC).", "vibrations by B3LYP-D4 in C-PCM water, in PySCF, 3 runs (5 to 11 atoms): 17 to 201 s each on 4 vCPUs (AMD EPYC).", "vibrations by B3LYP-D4 in C-PCM water, in PySCF, 2 runs (14 to 17 atoms): 200 to 212 s each on 16 vCPUs (AMD EPYC).", "search by a learned potential (OrbMol-v2) plus a model of solvation, 2 runs (5 to 8 atoms): 15 to 161 s each on 4 vCPUs (AMD EPYC).", "relaxation of the lowest candidates by B3LYP-D4 in C-PCM water, in PySCF (14 atoms): 234 s on 8 vCPUs (AMD EPYC).", "def2-TZVPD single points in PySCF, in four functionals in SMD water, and in ωB97M-V also in C-PCM and a vacuum, 6 runs (28 atoms): 454 to 854 s each on 8 vCPUs (AMD EPYC, Intel Xeon).", "def2-TZVPD single points in PySCF, in four functionals in SMD water, and in ωB97M-V also in C-PCM and a vacuum, 5 runs (5 to 17 atoms): 25 to 253 s each on 4 vCPUs (AMD EPYC, Intel Xeon)."]}